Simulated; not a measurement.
{"series": "A molecule breaks one of a surface atom's bonds (the proton's relay: none; the surface: amorphous Si₃N₄ with 4.3 F and 4.3 NH per nm²; the site: 1; the bond: to *N (a back bond); the atom's end groups: F₂; the atom's bonds to the solid: 2; the earlier steps: 1 × HF)", "what_changes": "the etchant", "about": "These values are gathered from the members' own records, and the series may have further members that aren't given here. A pair of members is compared in the methods that have both. The methods disagree on it if two put it in opposite orders, each by more than any stated margin, and it's otherwise too close to tell if one is within that margin. Signs are counted likewise. A percentage is null where the mean size is within the margin. Agreement between methods doesn't show that they're right.", "quantities": [{"quantity": "the barrier from the lowest earlier minimum on the surface to the saddle, in eV", "methods_and_checks": ["Plane-wave PAW DFT on slabs in VASP 6.6.1, with no zero-point terms. A learned potential proposed the structures, r²SCAN+rVV10 converged them, and any other method is a single point on those. Where 17 saddles from the same search were set against experiments, mostly for small molecules on silicon and metals, r²SCAN+rVV10's energy from the gas was off by 0.38 eV on average (70% of their mean size), and too low in 16. Against seven measured activation energies of eliminations from silanes, halodisilanes and germanes in the gas, r²SCAN+rVV10 with zero-point terms was off by 0.18 eV on average (8%), and missed our mark on the changes between like reactions (0.28 eV off, or about 100% of their mean size). On those molecules ωB97M-V (7%) and CCSD(T) (5%) met our marks. The highest step of one atom's removal didn't predict the measured activation energies of eight whole etches of Si and SiO₂, and missed our mark. Three of those, all by halogens or their atoms, had a stage for which no path to a stable product was found, and the other five were off by 0.8 eV on average (about 80%). These checks, and any counts of repeated searches, are from calculations in our DFT code, another code. The quickest 26 of 28 steps that were searched afresh in both codes had the same sort of outcome, though in one a search found only a part of the path. Their r²SCAN+rVV10 barriers and other energies differed by a mean 0.018 eV (under 2%), and by at most 0.05 eV but for two reaction energies (0.13 and 0.28 eV), whose searches probably found different products. The other 2 weren't compared. RPBE has no dispersion term, so can put a state that dispersion binds, as it does a large adsorbed molecule, far too high. The methods' agreement is therefore also counted without it."], "members": [{"member": "CF₄", "note": "Its own record lists a doubt.", "r²SCAN+rVV10": 3.52, "HSE06-D3(BJ)": 4.0, "rev-vdW-DF2": 3.31, "RPBE": 3.75}, {"member": "CHF₃", "note": "Its own record lists a doubt.", "r²SCAN+rVV10": 3.0, "HSE06-D3(BJ)": 3.31, "rev-vdW-DF2": 2.86, "RPBE": 3.14}, {"member": "CH₃F", "note": "Its own record lists a doubt.", "r²SCAN+rVV10": 2.73, "HSE06-D3(BJ)": 3.06, "rev-vdW-DF2": 2.61, "RPBE": 2.91}, {"member": "COF₂", "note": "Its own record lists a doubt.", "r²SCAN+rVV10": 0.9, "HSE06-D3(BJ)": 1.12, "rev-vdW-DF2": 0.85, "RPBE": 1.4}, {"member": "ClF₃", "note": "Its own record lists a doubt.", "r²SCAN+rVV10": 0.88, "HSE06-D3(BJ)": 1.39, "rev-vdW-DF2": 0.77, "RPBE": 0.73}, {"member": "FNO", "note": "Its own record lists a doubt.", "r²SCAN+rVV10": 0.69, "HSE06-D3(BJ)": 0.91, "rev-vdW-DF2": 0.66, "RPBE": 0.98}, {"member": "F₂", "note": "No path was found."}, {"member": "HCl", "note": "Its own record lists a doubt.", "r²SCAN+rVV10": 1.05, "HSE06-D3(BJ)": 1.1, "rev-vdW-DF2": 1.03, "RPBE": 1.13}, {"member": "HF", "note": "Its own record lists a doubt.", "r²SCAN+rVV10": 1.06, "HSE06-D3(BJ)": 1.16, "rev-vdW-DF2": 1.04, "RPBE": 1.18}, {"member": "NF₃", "note": "Its value was withheld. One of its states has no gap, and so no true spin state."}], "agreement": {"margin": 0.03, "all methods but RPBE": {"on_each_member's_sign": {"agree": 8, "disagree": 0}, "on_each_pair's_order": {"agree": 23, "disagree": 3, "too_close_to_tell": 2}}, "all methods": {"on_each_member's_sign": {"agree": 8, "disagree": 0}, "on_each_pair's_order": {"agree": 21, "disagree": 6, "too_close_to_tell": 1}}, "HSE06-D3(BJ) against r²SCAN+rVV10": {"on_each_member's_sign": {"agree": 8, "disagree": 0}, "on_each_pair's_order": {"agree": 23, "disagree": 2, "too_close_to_tell": 3}, "mean_difference": 0.278, "mean_absolute_difference_as_percent_of_the_mean_size": 16.1, "mean_absolute_difference_in_changes_between_members_as_percent_of_their_mean_size": 15.4}, "rev-vdW-DF2 against r²SCAN+rVV10": {"on_each_member's_sign": {"agree": 8, "disagree": 0}, "on_each_pair's_order": {"agree": 26, "disagree": 0, "too_close_to_tell": 2}, "mean_difference": -0.0875, "mean_absolute_difference_as_percent_of_the_mean_size": 5.1, "mean_absolute_difference_in_changes_between_members_as_percent_of_their_mean_size": 6.3}, "RPBE against r²SCAN+rVV10": {"on_each_member's_sign": {"agree": 8, "disagree": 0}, "on_each_pair's_order": {"agree": 23, "disagree": 3, "too_close_to_tell": 2}, "mean_difference": 0.174, "mean_absolute_difference_as_percent_of_the_mean_size": 12.2, "mean_absolute_difference_in_changes_between_members_as_percent_of_their_mean_size": 16.6}}}, {"quantity": "the largest rise on the whole way from the reactants to the products, any desorption included, in eV", "methods_and_checks": ["Plane-wave PAW DFT on slabs in VASP 6.6.1, with no zero-point terms. A learned potential proposed the structures, r²SCAN+rVV10 converged them, and any other method is a single point on those. Where 17 saddles from the same search were set against experiments, mostly for small molecules on silicon and metals, r²SCAN+rVV10's energy from the gas was off by 0.38 eV on average (70% of their mean size), and too low in 16. Against seven measured activation energies of eliminations from silanes, halodisilanes and germanes in the gas, r²SCAN+rVV10 with zero-point terms was off by 0.18 eV on average (8%), and missed our mark on the changes between like reactions (0.28 eV off, or about 100% of their mean size). On those molecules ωB97M-V (7%) and CCSD(T) (5%) met our marks. The highest step of one atom's removal didn't predict the measured activation energies of eight whole etches of Si and SiO₂, and missed our mark. Three of those, all by halogens or their atoms, had a stage for which no path to a stable product was found, and the other five were off by 0.8 eV on average (about 80%). These checks, and any counts of repeated searches, are from calculations in our DFT code, another code. The quickest 26 of 28 steps that were searched afresh in both codes had the same sort of outcome, though in one a search found only a part of the path. Their r²SCAN+rVV10 barriers and other energies differed by a mean 0.018 eV (under 2%), and by at most 0.05 eV but for two reaction energies (0.13 and 0.28 eV), whose searches probably found different products. The other 2 weren't compared. RPBE has no dispersion term, so can put a state that dispersion binds, as it does a large adsorbed molecule, far too high. The methods' agreement is therefore also counted without it."], "members": [{"member": "CF₄", "note": "Its own record lists a doubt.", "r²SCAN+rVV10": 3.52, "HSE06-D3(BJ)": 4.0, "rev-vdW-DF2": 3.31, "RPBE": 3.9}, {"member": "CHF₃", "note": "Its own record lists a doubt.", "r²SCAN+rVV10": 3.0, "HSE06-D3(BJ)": 3.31, "rev-vdW-DF2": 2.86, "RPBE": 3.18}, {"member": "CH₃F", "note": "Its own record lists a doubt.", "r²SCAN+rVV10": 2.73, "HSE06-D3(BJ)": 3.06, "rev-vdW-DF2": 2.61, "RPBE": 2.96}, {"member": "COF₂", "note": "Its own record lists a doubt.", "r²SCAN+rVV10": 0.9, "HSE06-D3(BJ)": 1.12, "rev-vdW-DF2": 0.85, "RPBE": 1.44}, {"member": "ClF₃", "note": "Its own record lists a doubt.", "r²SCAN+rVV10": 0.88, "HSE06-D3(BJ)": 1.39, "rev-vdW-DF2": 0.77, "RPBE": 0.79}, {"member": "FNO", "note": "Its own record lists a doubt.", "r²SCAN+rVV10": 0.69, "HSE06-D3(BJ)": 0.91, "rev-vdW-DF2": 0.66, "RPBE": 0.98}, {"member": "F₂", "note": "No path was found."}, {"member": "HCl", "note": "Its own record lists a doubt.", "r²SCAN+rVV10": 1.05, "HSE06-D3(BJ)": 1.1, "rev-vdW-DF2": 1.03, "RPBE": 1.13}, {"member": "HF", "note": "Its own record lists a doubt.", "r²SCAN+rVV10": 1.06, "HSE06-D3(BJ)": 1.16, "rev-vdW-DF2": 1.04, "RPBE": 1.18}, {"member": "NF₃", "note": "Its value was withheld. One of its states has no gap, and so no true spin state."}], "agreement": {"margin": 0.03, "all methods but RPBE": {"on_each_member's_sign": {"agree": 8, "disagree": 0}, "on_each_pair's_order": {"agree": 23, "disagree": 3, "too_close_to_tell": 2}}, "all methods": {"on_each_member's_sign": {"agree": 8, "disagree": 0}, "on_each_pair's_order": {"agree": 21, "disagree": 6, "too_close_to_tell": 1}}, "HSE06-D3(BJ) against r²SCAN+rVV10": {"on_each_member's_sign": {"agree": 8, "disagree": 0}, "on_each_pair's_order": {"agree": 23, "disagree": 2, "too_close_to_tell": 3}, "mean_difference": 0.278, "mean_absolute_difference_as_percent_of_the_mean_size": 16.1, "mean_absolute_difference_in_changes_between_members_as_percent_of_their_mean_size": 15.4}, "rev-vdW-DF2 against r²SCAN+rVV10": {"on_each_member's_sign": {"agree": 8, "disagree": 0}, "on_each_pair's_order": {"agree": 26, "disagree": 0, "too_close_to_tell": 2}, "mean_difference": -0.0875, "mean_absolute_difference_as_percent_of_the_mean_size": 5.1, "mean_absolute_difference_in_changes_between_members_as_percent_of_their_mean_size": 6.3}, "RPBE against r²SCAN+rVV10": {"on_each_member's_sign": {"agree": 8, "disagree": 0}, "on_each_pair's_order": {"agree": 23, "disagree": 3, "too_close_to_tell": 2}, "mean_difference": 0.216, "mean_absolute_difference_as_percent_of_the_mean_size": 13.8, "mean_absolute_difference_in_changes_between_members_as_percent_of_their_mean_size": 18.0}}}, {"quantity": "the saddle's energy from the gas, in eV", "methods_and_checks": ["Plane-wave PAW DFT on slabs in VASP 6.6.1, with no zero-point terms. A learned potential proposed the structures, r²SCAN+rVV10 converged them, and any other method is a single point on those. Where 17 saddles from the same search were set against experiments, mostly for small molecules on silicon and metals, r²SCAN+rVV10's energy from the gas was off by 0.38 eV on average (70% of their mean size), and too low in 16. Against seven measured activation energies of eliminations from silanes, halodisilanes and germanes in the gas, r²SCAN+rVV10 with zero-point terms was off by 0.18 eV on average (8%), and missed our mark on the changes between like reactions (0.28 eV off, or about 100% of their mean size). On those molecules ωB97M-V (7%) and CCSD(T) (5%) met our marks. The highest step of one atom's removal didn't predict the measured activation energies of eight whole etches of Si and SiO₂, and missed our mark. Three of those, all by halogens or their atoms, had a stage for which no path to a stable product was found, and the other five were off by 0.8 eV on average (about 80%). These checks, and any counts of repeated searches, are from calculations in our DFT code, another code. The quickest 26 of 28 steps that were searched afresh in both codes had the same sort of outcome, though in one a search found only a part of the path. Their r²SCAN+rVV10 barriers and other energies differed by a mean 0.018 eV (under 2%), and by at most 0.05 eV but for two reaction energies (0.13 and 0.28 eV), whose searches probably found different products. The other 2 weren't compared. RPBE has no dispersion term, so can put a state that dispersion binds, as it does a large adsorbed molecule, far too high. The methods' agreement is therefore also counted without it."], "members": [{"member": "CF₄", "note": "Its own record lists a doubt.", "r²SCAN+rVV10": 3.19, "HSE06-D3(BJ)": 3.75, "rev-vdW-DF2": 3.04, "RPBE": 3.9}, {"member": "CHF₃", "note": "Its own record lists a doubt.", "r²SCAN+rVV10": 2.59, "HSE06-D3(BJ)": 2.95, "rev-vdW-DF2": 2.49, "RPBE": 3.18}, {"member": "CH₃F", "note": "Its own record lists a doubt.", "r²SCAN+rVV10": 2.34, "HSE06-D3(BJ)": 2.7, "rev-vdW-DF2": 2.25, "RPBE": 2.96}, {"member": "COF₂", "note": "Its own record lists a doubt.", "r²SCAN+rVV10": 0.43, "HSE06-D3(BJ)": 0.72, "rev-vdW-DF2": 0.47, "RPBE": 1.44}, {"member": "ClF₃", "note": "Its own record lists a doubt.", "r²SCAN+rVV10": 0.22, "HSE06-D3(BJ)": 0.99, "rev-vdW-DF2": 0.12, "RPBE": 0.79}, {"member": "FNO", "note": "Its own record lists a doubt.", "r²SCAN+rVV10": 0.21, "HSE06-D3(BJ)": 0.55, "rev-vdW-DF2": 0.25, "RPBE": 0.93}, {"member": "F₂", "note": "No path was found."}, {"member": "HCl", "note": "Its own record lists a doubt.", "r²SCAN+rVV10": 0.72, "HSE06-D3(BJ)": 0.75, "rev-vdW-DF2": 0.72, "RPBE": 1.16}, {"member": "HF", "note": "Its own record lists a doubt.", "r²SCAN+rVV10": 0.62, "HSE06-D3(BJ)": 0.76, "rev-vdW-DF2": 0.63, "RPBE": 1.03}, {"member": "NF₃", "note": "Its value was withheld. One of its states has no gap, and so no true spin state."}], "agreement": {"margin": 0.03, "all methods but RPBE": {"on_each_member's_sign": {"agree": 8, "disagree": 0}, "on_each_pair's_order": {"agree": 22, "disagree": 4, "too_close_to_tell": 2}}, "all methods": {"on_each_member's_sign": {"agree": 8, "disagree": 0}, "on_each_pair's_order": {"agree": 21, "disagree": 6, "too_close_to_tell": 1}}, "HSE06-D3(BJ) against r²SCAN+rVV10": {"on_each_member's_sign": {"agree": 8, "disagree": 0}, "on_each_pair's_order": {"agree": 22, "disagree": 3, "too_close_to_tell": 3}, "mean_difference": 0.356, "mean_absolute_difference_as_percent_of_the_mean_size": 27.6, "mean_absolute_difference_in_changes_between_members_as_percent_of_their_mean_size": 19.5}, "rev-vdW-DF2 against r²SCAN+rVV10": {"on_each_member's_sign": {"agree": 8, "disagree": 0}, "on_each_pair's_order": {"agree": 27, "disagree": 0, "too_close_to_tell": 1}, "mean_difference": -0.0437, "mean_absolute_difference_as_percent_of_the_mean_size": 5.1, "mean_absolute_difference_in_changes_between_members_as_percent_of_their_mean_size": 6.4}, "RPBE against r²SCAN+rVV10": {"on_each_member's_sign": {"agree": 8, "disagree": 0}, "on_each_pair's_order": {"agree": 25, "disagree": 2, "too_close_to_tell": 1}, "mean_difference": 0.634, "mean_absolute_difference_as_percent_of_the_mean_size": 49.1, "mean_absolute_difference_in_changes_between_members_as_percent_of_their_mean_size": 15.7}}}, {"quantity": "the adsorption energy, in eV", "methods_and_checks": ["Plane-wave PAW DFT on slabs in VASP 6.6.1, with no zero-point terms. A learned potential proposed the structures, r²SCAN+rVV10 converged them, and any other method is a single point on those. Where 17 saddles from the same search were set against experiments, mostly for small molecules on silicon and metals, r²SCAN+rVV10's energy from the gas was off by 0.38 eV on average (70% of their mean size), and too low in 16. Against seven measured activation energies of eliminations from silanes, halodisilanes and germanes in the gas, r²SCAN+rVV10 with zero-point terms was off by 0.18 eV on average (8%), and missed our mark on the changes between like reactions (0.28 eV off, or about 100% of their mean size). On those molecules ωB97M-V (7%) and CCSD(T) (5%) met our marks. The highest step of one atom's removal didn't predict the measured activation energies of eight whole etches of Si and SiO₂, and missed our mark. Three of those, all by halogens or their atoms, had a stage for which no path to a stable product was found, and the other five were off by 0.8 eV on average (about 80%). These checks, and any counts of repeated searches, are from calculations in our DFT code, another code. The quickest 26 of 28 steps that were searched afresh in both codes had the same sort of outcome, though in one a search found only a part of the path. Their r²SCAN+rVV10 barriers and other energies differed by a mean 0.018 eV (under 2%), and by at most 0.05 eV but for two reaction energies (0.13 and 0.28 eV), whose searches probably found different products. The other 2 weren't compared. RPBE has no dispersion term, so can put a state that dispersion binds, as it does a large adsorbed molecule, far too high. The methods' agreement is therefore also counted without it."], "members": [{"member": "CF₄", "note": "Its own record lists a doubt.", "r²SCAN+rVV10": -0.33, "HSE06-D3(BJ)": -0.24, "rev-vdW-DF2": -0.27, "RPBE": 0.15}, {"member": "CHF₃", "note": "Its own record lists a doubt.", "r²SCAN+rVV10": -0.42, "HSE06-D3(BJ)": -0.35, "rev-vdW-DF2": -0.37, "RPBE": 0.04}, {"member": "CH₃F", "note": "Its own record lists a doubt.", "r²SCAN+rVV10": -0.39, "HSE06-D3(BJ)": -0.36, "rev-vdW-DF2": -0.36, "RPBE": 0.05}, {"member": "COF₂", "note": "Its own record lists a doubt.", "r²SCAN+rVV10": -0.47, "HSE06-D3(BJ)": -0.4, "rev-vdW-DF2": -0.38, "RPBE": 0.03}, {"member": "ClF₃", "note": "Its own record lists a doubt.", "r²SCAN+rVV10": -0.66, "HSE06-D3(BJ)": -0.41, "rev-vdW-DF2": -0.65, "RPBE": 0.06}, {"member": "FNO", "note": "Its own record lists a doubt.", "r²SCAN+rVV10": -0.48, "HSE06-D3(BJ)": -0.36, "rev-vdW-DF2": -0.41, "RPBE": -0.05}, {"member": "HCl", "note": "Its own record lists a doubt.", "r²SCAN+rVV10": -0.33, "HSE06-D3(BJ)": -0.34, "rev-vdW-DF2": -0.31, "RPBE": 0.03}, {"member": "HF", "note": "Its own record lists a doubt.", "r²SCAN+rVV10": -0.44, "HSE06-D3(BJ)": -0.39, "rev-vdW-DF2": -0.41, "RPBE": -0.15}, {"member": "NF₃", "note": "Its own record lists a doubt. One of its states has no gap, and so no true spin state.", "r²SCAN+rVV10": -0.23, "HSE06-D3(BJ)": -0.17, "rev-vdW-DF2": -0.18, "RPBE": 0.12}], "agreement": {"margin": 0.03, "all methods but RPBE": {"on_each_member's_sign": {"agree": 9, "disagree": 0}, "on_each_pair's_order": {"agree": 20, "disagree": 0, "too_close_to_tell": 16}}, "all methods": {"on_each_member's_sign": {"agree": 2, "disagree": 5, "too_close_to_tell": 2}, "on_each_pair's_order": {"agree": 14, "disagree": 4, "too_close_to_tell": 18}}, "HSE06-D3(BJ) against r²SCAN+rVV10": {"on_each_member's_sign": {"agree": 9, "disagree": 0}, "on_each_pair's_order": {"agree": 22, "disagree": 0, "too_close_to_tell": 14}, "mean_difference": 0.0811, "mean_absolute_difference_as_percent_of_the_mean_size": 20.0, "mean_absolute_difference_in_changes_between_members_as_percent_of_their_mean_size": 56.0}, "rev-vdW-DF2 against r²SCAN+rVV10": {"on_each_member's_sign": {"agree": 9, "disagree": 0}, "on_each_pair's_order": {"agree": 28, "disagree": 0, "too_close_to_tell": 8}, "mean_difference": 0.0456, "mean_absolute_difference_as_percent_of_the_mean_size": 10.9, "mean_absolute_difference_in_changes_between_members_as_percent_of_their_mean_size": 22.0}, "RPBE against r²SCAN+rVV10": {"on_each_member's_sign": {"agree": 2, "disagree": 5, "too_close_to_tell": 2}, "on_each_pair's_order": {"agree": 18, "disagree": 3, "too_close_to_tell": 15}, "mean_difference": 0.448, "mean_absolute_difference_as_percent_of_the_mean_size": 107.5, "mean_absolute_difference_in_changes_between_members_as_percent_of_their_mean_size": 97.6}}}, {"quantity": "the reaction energy, in eV", "methods_and_checks": ["Plane-wave PAW DFT on slabs in VASP 6.6.1, with no zero-point terms. A learned potential proposed the structures, r²SCAN+rVV10 converged them, and any other method is a single point on those. Where 17 saddles from the same search were set against experiments, mostly for small molecules on silicon and metals, r²SCAN+rVV10's energy from the gas was off by 0.38 eV on average (70% of their mean size), and too low in 16. Against seven measured activation energies of eliminations from silanes, halodisilanes and germanes in the gas, r²SCAN+rVV10 with zero-point terms was off by 0.18 eV on average (8%), and missed our mark on the changes between like reactions (0.28 eV off, or about 100% of their mean size). On those molecules ωB97M-V (7%) and CCSD(T) (5%) met our marks. The highest step of one atom's removal didn't predict the measured activation energies of eight whole etches of Si and SiO₂, and missed our mark. Three of those, all by halogens or their atoms, had a stage for which no path to a stable product was found, and the other five were off by 0.8 eV on average (about 80%). These checks, and any counts of repeated searches, are from calculations in our DFT code, another code. The quickest 26 of 28 steps that were searched afresh in both codes had the same sort of outcome, though in one a search found only a part of the path. Their r²SCAN+rVV10 barriers and other energies differed by a mean 0.018 eV (under 2%), and by at most 0.05 eV but for two reaction energies (0.13 and 0.28 eV), whose searches probably found different products. The other 2 weren't compared. RPBE has no dispersion term, so can put a state that dispersion binds, as it does a large adsorbed molecule, far too high. The methods' agreement is therefore also counted without it."], "members": [{"member": "CF₄", "note": "Its own record lists a doubt.", "r²SCAN+rVV10": -0.95, "HSE06-D3(BJ)": -0.69, "rev-vdW-DF2": -0.77, "RPBE": -0.07}, {"member": "CHF₃", "note": "Its own record lists a doubt. It's to the lowest product found, which is at another bond or site than the path. The path's own is -0.80 eV in r²SCAN+rVV10.", "r²SCAN+rVV10": -1.07, "HSE06-D3(BJ)": -0.89, "rev-vdW-DF2": -0.92, "RPBE": -0.37}, {"member": "CH₃F", "note": "Its own record lists a doubt. It's to the lowest product found, which is at another bond or site than the path. The path's own is -1.08 eV in r²SCAN+rVV10.", "r²SCAN+rVV10": -1.33, "HSE06-D3(BJ)": -1.25, "rev-vdW-DF2": -1.19, "RPBE": -0.78}, {"member": "COF₂", "note": "Its own record lists a doubt. It's to the lowest product found, which is at another bond or site than the path. The path's own is -1.31 eV in r²SCAN+rVV10.", "r²SCAN+rVV10": -1.67, "HSE06-D3(BJ)": -1.46, "rev-vdW-DF2": -1.45, "RPBE": -0.85}, {"member": "ClF₃", "note": "Its own record lists a doubt. It's to the lowest product found, which is at another bond or site than the path. The path's own is -2.22 eV in r²SCAN+rVV10.", "r²SCAN+rVV10": -2.54, "HSE06-D3(BJ)": -2.33, "rev-vdW-DF2": -2.3, "RPBE": -1.49}, {"member": "FNO", "note": "Its own record lists a doubt. It's to the lowest product found, which is at another bond or site than the path. The path's own is -1.20 eV in r²SCAN+rVV10.", "r²SCAN+rVV10": -1.64, "HSE06-D3(BJ)": -1.61, "rev-vdW-DF2": -1.4, "RPBE": -0.89}, {"member": "F₂", "note": "Its own record lists a doubt.", "r²SCAN+rVV10": -3.75, "HSE06-D3(BJ)": -3.57, "rev-vdW-DF2": -3.51, "RPBE": -3.24}, {"member": "HCl", "note": "Its own record lists a doubt. It's to the lowest product found, which is at another bond or site than the path. The path's own is -0.31 eV in r²SCAN+rVV10.", "r²SCAN+rVV10": -0.98, "HSE06-D3(BJ)": -0.99, "rev-vdW-DF2": -0.88, "RPBE": -0.72}, {"member": "HF", "note": "Its own record lists a doubt. It's to the lowest product found, which is at another bond or site than the path. The path's own is -1.09 eV in r²SCAN+rVV10.", "r²SCAN+rVV10": -1.49, "HSE06-D3(BJ)": -1.38, "rev-vdW-DF2": -1.3, "RPBE": -1.2}, {"member": "NF₃", "note": "Its own record lists a doubt. One of its states has no gap, and so no true spin state. It's to the lowest product found, which is at another bond or site than the path. The path's own is -1.21 eV in r²SCAN+rVV10.", "r²SCAN+rVV10": -2.17, "HSE06-D3(BJ)": -1.9, "rev-vdW-DF2": -1.99, "RPBE": -1.41}], "agreement": {"margin": 0.03, "all methods but RPBE": {"on_each_member's_sign": {"agree": 10, "disagree": 0}, "on_each_pair's_order": {"agree": 42, "disagree": 2, "too_close_to_tell": 1}}, "all methods": {"on_each_member's_sign": {"agree": 10, "disagree": 0}, "on_each_pair's_order": {"agree": 40, "disagree": 4, "too_close_to_tell": 1}}, "HSE06-D3(BJ) against r²SCAN+rVV10": {"on_each_member's_sign": {"agree": 10, "disagree": 0}, "on_each_pair's_order": {"agree": 42, "disagree": 1, "too_close_to_tell": 2}, "mean_difference": 0.152, "mean_absolute_difference_as_percent_of_the_mean_size": 8.8, "mean_absolute_difference_in_changes_between_members_as_percent_of_their_mean_size": 11.9}, "rev-vdW-DF2 against r²SCAN+rVV10": {"on_each_member's_sign": {"agree": 10, "disagree": 0}, "on_each_pair's_order": {"agree": 43, "disagree": 0, "too_close_to_tell": 2}, "mean_difference": 0.188, "mean_absolute_difference_as_percent_of_the_mean_size": 10.7, "mean_absolute_difference_in_changes_between_members_as_percent_of_their_mean_size": 5.9}, "RPBE against r²SCAN+rVV10": {"on_each_member's_sign": {"agree": 10, "disagree": 0}, "on_each_pair's_order": {"agree": 40, "disagree": 3, "too_close_to_tell": 2}, "mean_difference": 0.657, "mean_absolute_difference_as_percent_of_the_mean_size": 37.4, "mean_absolute_difference_in_changes_between_members_as_percent_of_their_mean_size": 31.5}}}]}